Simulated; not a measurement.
{"formula": "Tl2Te", "space_group": "C2/c", "property": "relaxed structure and ground state", "method": {"name": "r²SCAN", "program": "dft", "spin_orbit_shift_from": {"band gap": "r²SCAN+SOC", "formation energy": "r²SCAN+SOC"}, "in_general": "The crystal is relaxed with density functional theory in a plane-wave PAW code, using r²SCAN, a meta-GGA functional, with spin. DFT starts from a learned potential's guess (PET-MAD or PET-OMat) where that lies near the starting structure, and from the starting structure too where the guess goes far. A few collinear magnetic orders are tried wherever a moment survives, and the relaxation keeps the starting symmetry unless such an order lowers it. All this is at 0 K, for perfectly ordered crystals, without zero-point energy, spin–orbit coupling, a Hubbard U or long-range dispersion forces.", "caveats": ["The edges weren't searched for, so the gap with spin–orbit coupling may be narrower."]}, "structure": {"cell": {"a": 16.06, "b": 9.125, "c": 31.855, "beta": 99.75}, "sites": [["Tl", "8f", 0.007, 0.2299, 0.147], ["Tl", "8f", 0.0409, 0.2701, 0.8093], ["Tl", "8f", 0.0878, 0.1068, 0.588], ["Tl", "8f", 0.0805, 0.4195, 0.929], ["Tl", "8f", 0.1072, 0.432, 0.2414], ["Tl", "8f", 0.1327, 0.4685, 0.0375], ["Tl", "8f", 0.1341, 0.0753, -0.0012], ["Tl", "8f", 0.1486, 0.0501, 0.6976], ["Tl", "8f", 0.1968, 0.0909, 0.3124], ["Tl", "8f", 0.2079, 0.2256, 0.4357], ["Tl", "8f", 0.2242, 0.2349, 0.1226], ["Te", "4e", 0, 0.0954, 0.25], ["Te", "8f", 0.0362, 0.2477, 0.486], ["Te", "8f", 0.1015, 0.424, 0.6285], ["Te", "8f", 0.1097, 0.0726, 0.8942], ["Te", "8f", 0.1589, 0.4244, 0.3522], ["Te", "8f", 0.2325, 0.2562, 0.7738]], "relaxed_in": "r²SCAN", "starting_structure": "a measured one from the Crystallography Open Database", "before_relaxation": {"space_group": "C2/c", "cell": {"a": 15.662, "b": 8.987, "c": 31.196, "beta": 100.76}, "sites": [["Tl", "8f", 0.0086, 0.2388, 0.1425], ["Tl", "8f", 0.0395, 0.2594, 0.8078], ["Tl", "8f", 0.083, 0.0902, 0.5849], ["Tl", "8f", 0.083, 0.4103, 0.9298], ["Tl", "8f", 0.1055, 0.4425, 0.2383], ["Tl", "8f", 0.1348, 0.4749, 0.036], ["Tl", "8f", 0.1456, 0.0757, 0.0003], ["Tl", "8f", 0.1486, 0.0452, 0.695], ["Tl", "8f", 0.195, 0.0964, 0.3124], ["Tl", "8f", 0.2144, 0.2439, 0.4379], ["Tl", "8f", 0.2205, 0.2372, 0.1204], ["Te", "4e", 0, 0.0988, 0.25], ["Te", "8f", 0.0317, 0.2437, 0.4825], ["Te", "8f", 0.1048, 0.41, 0.6284], ["Te", "8f", 0.1131, 0.0634, 0.895], ["Te", "8f", 0.1584, 0.434, 0.3511], ["Te", "8f", 0.2307, 0.2498, 0.774]]}}, "values": {"volume_Å3_per_atom": 34.85, "density_g_per_cm3": 8.52, "formation_energy_eV_per_atom": -0.365, "cohesive_energy_eV_per_atom": 2.51, "band_gap_eV": 0.86, "least_direct_gap_eV": 0.92, "formation_energy_with_spin_orbit_eV_per_atom": -0.303, "band_gap_with_spin_orbit_eV": 0.65, "magnetic_order": "none"}, "measured": ["Measured at 293 K: a = 15.662 Å, b = 8.987 Å, c = 31.196 Å and β = 100.76° (Černý et al., Acta Crystallographica C, 2002; COD 2012689). The relaxed volume is 6.7% larger. In the measured cell, the relaxed fractional coordinates put every atom within 0.20 Å of its measured place."], "notes_on_the_results": {"notes": ["Relaxed Tl₂Te: space group C2/c, 66 atoms in the primitive cell, 34.85 Å³ per atom, 8.52 g/cm³", "Neighbours: Tl1 has 4 Te at 3.21 to 3.60 Å and 3 Tl (1 at 3.61, 1 at 3.66 and 1 at 3.70 Å) [TlTe₄, with angles of 84 to 149°; 1 more Te at 4.18 Å]. Tl2 and Tl5 have 5 Te at 3.20 to 3.84 Å and 4 Tl at 3.58 to 3.79 Å. Tl3 has 3 Te (1 at 3.16, 1 at 3.33 and 1 at 3.46 Å) and 2 Tl at 3.48 and 3.50 Å [TlTe₃, with angles of 91, 92 and 96°]. Tl4 has 5 Te at 3.18 to 3.88 Å and 7 Tl at 3.44 to 4.03 Å. Tl6 has 3 Te (1 at 3.18, 1 at 3.31 and 1 at 3.36 Å) and 5 Tl at 3.44 to 3.89 Å. Tl7 and Tl10 have 3 Te at 3.21 to 3.42 Å and 4 Tl at 3.47 to 3.86 Å. Tl8 has 4 Te at 3.19 to 3.71 Å and 3 Tl (1 at 3.50, 1 at 3.61 and 1 at 3.62 Å) [TlTe₄, all to one side, with angles of 72 to 160°; 1 more Te at 4.06 Å]. Tl9 has 6 Te at 3.39 to 3.50 Å [TlTe₆ octahedron, angles 86 to 93°]. Tl11 has 4 Te at 3.25 to 3.71 Å and 2 Tl at 3.57 and 3.70 Å [TlTe₄, all to one side, with angles of 77 to 164°]. Te1 has 10 Tl at 3.40 to 3.84 Å. Te2 and Te3 have 8 Tl at 3.16 to 3.88 Å. Te4 and Te6 have 8 Tl at 3.19 to 3.54 Å. Te5 has 8 Tl at 3.21 to 3.71 Å.", "DFT ends in this structure both from the starting structure and from a learned potential's guess.", "Formation energy: −0.365 eV per atom, from hcp Tl (space group P6_3/mmc) and trigonal Te (space group P3_121).", "Magnetism: no moments survive from a start with parallel spins.", "Band gap (r²SCAN): 0.86 eV, indirect, from Γ to the zone-boundary point k = (1, 0, 0). The least direct gap is 0.92 eV, at Γ. Here k is in the reciprocal axes of the conventional cell.", "Band gap in r²SCAN, with spin–orbit coupling: 0.65 eV, against 0.86 eV without it. The edges weren't searched for, so the gap with it may be narrower. With it the least direct gap is 0.71 eV.", "In r²SCAN the coupling raises the formation energy by 0.062 eV per atom, to −0.303."]}, "run_times": {"this_calculation": ["The learned potential PET-MAD, first guess at the structure, which DFT may not use (66 atoms): 12 s on 4 vCPUs (Intel Xeon).", "r²SCAN single point, 3 runs (66 atoms, 9 k-points): from 17 s to 42 s (spin-polarised) on 16 vCPUs (AMD EPYC), summing to 99 s.", "r²SCAN relaxation, 4 runs (66 atoms): from 39 s (16 k-points, 2 steps) to 2.0 min (9 k-points, 5 steps) on 16 vCPUs, summing to 5.6 min.", "r²SCAN single point with band energies, 2 runs (66 atoms, 12 k-points): 68 s (bands at 22 k-points) and 2.3 min (bands at 37 k-points) on 16 vCPUs (AMD EPYC).", "r²SCAN+SOC single point with band energies (66 atoms, 9 k-points, bands at 11 k-points): 9.5 min on 16 vCPUs (Intel Xeon).", "Together these used 5.4 vCPU-hours."]}}